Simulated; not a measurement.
{"material": "amorphous SiO₂/largely crystalline HfO₂ with an oxide layer of 75% Ge and 25% Dy", "family": "dipole layers between amorphous silica and largely crystalline hafnia", "design": {"dopant": "Dy", "codopant": "Ge", "share": 75}, "added_cations_1e14_per_cm2": {"Dy": 1.81, "Ge": 5.44}, "method": "Learned potentials made this structure. NEP89 quenched the two films, and PET-MAD relaxed them, and then, with every mass set to 25 u, melted the middle of the stack at 5000 K, held it at 3200 K for 4.5 ps, cooled it to 1400 K in 9 ps and then to 100 K, and relaxed it. r²SCAN in our DFT code at 500 eV (PAW, Γ point, dipole correction) then relaxed it for up to 12 steps, towards 0.12 eV/Å. Atoms tagged 0 stayed where the potentials put them, and those tagged 2 moved as one body. The undoped stacks' and crystalline oxides' values were calculated beforehand in our DFT code, with the same PAW files. A threshold shift is the vacuum step of a blank, which is the same stack with a layer of HfO₂, less this stack's. The learned potential is poor for open 4f shells, so it melted Y in place of Dy, and only the DFT relaxation tells the two apart. There Dy is trivalent, with its 4f electrons held in the core, so their levels are left out of the gap.", "check_against_measurements": "This method missed its check: for six elements, differences between mean shifts were 0.32 V off, where 0.25 was allowed and predicting no change gives 0.44. That supports a large change's direction, and not its size. The other quantities are unchecked. Measured with Dy alone, in other stacks: about −0.25 V from a 1 nm cap, of which an unknown share reached the interface (Van Elshocht et al., Journal of Vacuum Science and Technology B 27, 209, 2009). No measured shift was compared for Ge.", "limits": "There is no silicon channel, gate metal or fixed charge, and the layer was put at the interface by hand. The potentials have no explicit long-range electrostatics. PET-MAD's energies favour large dipoles more than r²SCAN's do, so it probably exaggerates differences between layers. The slab's free faces can set its gap. The melt's height is fixed by an assumed volume for each oxide, which the added thickness mostly repeats.", "note": "This is one small glass. Its step scatters from glass to glass by 0.6 to 1.2 V, depending on the layer, so only the mean of many is a prediction. A state's shares are as our DFT code divides it among the atoms, and another division would give other shares.", "caution": "Some of these results are doubtful; see the notes after them.", "zero_of_the_shifts": "The blank only adds HfO₂ to HfO₂, which should shift nothing, yet its vacuum step lies 0.26 ± 0.05 V from that of the stack with no layer, for an unknown cause. So the zero of these shifts is unsure by about that much, and those from the blank were mostly more negative than the measured ones. This layer's mean shift is negative from the blank and positive from the stack with no layer, so the calculation doesn't show which way it moves a threshold.", "threshold_shift_of_all_cells_V": {"mean": -0.14, "standard_error": 0.072, "cells": 127, "mean_from_the_stack_with_no_layer": 0.128}, "r2SCAN": {"vacuum_step_hafnia_less_silica_eV": -1.2, "slab_gap_eV": 3.839, "highest_filled_state_shares": {"Si": 0.0, "O": 0.95, "Hf": 0.04, "Ge": 0.0, "Dy": 0.0}, "lowest_empty_state_shares": {"Si": 0.02, "O": 0.6, "Hf": 0.13, "Ge": 0.23, "Dy": 0.02}, "threshold_shift_V": -0.652, "largest_force_left_eV_per_angstrom": 0.085, "dopants": {"Dy": {"effective_coordination_number": 4.35, "oxygen_bond_angstrom": 2.227, "share_of_its_oxygens_on_Si": 0.3, "share_of_its_oxygens_on_Hf": 0.3}, "Ge": {"effective_coordination_number": 4.33, "oxygen_bond_angstrom": 1.797, "share_of_its_oxygens_on_Si": 0.1, "share_of_its_oxygens_on_Hf": 0.6}}, "Si_O_Si_bridges": 45, "oxygens_on_one_Si": 6, "O_O_bonds": 0}, "structure_from_the_learned_potentials": {"cell_angstrom": [10.5, 10.5, 29.0], "elements": "Si Si Si O O O O O Si O O O O O O O O O Si O Si O O O Si O O O O O Si O Si O O Si Si O Si Si Si O O O Si O O O Si O O Si O Si Si O O O O O O O O Si O O O Si Si O Si Si Hf O O Hf Hf O Hf O O O O O O Hf O Hf O Hf Hf O O Hf Hf O O O O Hf O O Hf O O O O Hf Hf Hf O Hf O O O O O Hf O O O O O Hf O Hf Hf O Hf O O O Hf O Hf O O O O O Hf O O O O O Ge O O O O O O Ge O O Ge O O Dy O Dy O Ge O Ge Ge", "tags": "10100011001001011011010010101011010110001111011001101101000110010101100012212221222112122222121212221112112111221111212111212122111122222121112111111111111111111111111", "positions_angstrom": [[5.215, 8.369, 11.32], [5.356, 6.507, 5.847], [6.636, 2.035, 10.078], [4.18, 5.397, 5.686], [1.628, 4.806, 5.615], [1.114, 8.47, 7.781], [6.758, 5.333, 11.294], [5.744, 0.168, 17.879], [8.049, 5.33, 6.059], [6.78, 2.412, 8.512], [1.379, 4.448, 12.467], [6.089, 2.103, 5.995], [2.906, 4.525, 7.91], [7.035, 1.751, 15.767], [0.042, 10.028, 5.983], [7.606, 3.035, 10.913], [3.699, 8.914, 11.613], [6.75, 5.894, 5.254], [2.98, 5.564, 9.213], [5.003, 2.033, 10.343], [1.043, 8.726, 6.189], [5.484, 8.093, 9.758], [2.514, 9.02, 5.63], [9.442, 9.755, 8.315], [0.834, 2.005, 9.361], [4.476, 9.098, 7.533], [7.203, 0.604, 10.568], [7.927, 3.803, 6.567], [3.17, 0.039, 9.897], [8.487, 1.21, 6.764], [8.114, 4.57, 10.839], [2.435, 2.326, 9.37], [0.017, 8.71, 8.939], [9.539, 4.924, 11.608], [3.513, 2.834, 5.973], [3.796, 1.443, 9.394], [0.063, 0.496, 11.984], [0.571, 7.324, 5.529], [4.574, 1.642, 6.346], [4.758, 7.742, 8.367], [6.327, 1.155, 14.463], [0.259, 0.942, 10.416], [9.204, 10.036, 11.926], [7.367, 0.565, 13.383], [0.358, 5.767, 5.968], [0.268, 3.396, 9.974], [1.102, 8.884, 10.179], [5.62, 6.753, 7.43], [9.351, 6.058, 8.493], [1.587, 5.56, 10.122], [8.602, 4.927, 9.348], [4.083, 9.208, 5.952], [4.222, 5.308, 10.291], [0.563, 4.598, 11.018], [9.804, 0.37, 7.186], [9.667, 7.385, 9.341], [4.896, 7.964, 5.228], [0.142, 5.61, 7.588], [4.504, 1.344, 7.951], [5.156, 0.002, 14.878], [4.546, 4.614, 12.869], [0.369, 1.413, 7.891], [4.37, 0.25, 5.529], [5.158, 5.46, 11.656], [9.456, 5.36, 5.232], [1.529, 10.248, 12.231], [3.315, 7.041, 8.534], [2.342, 9.621, 10.962], [7.601, 10.351, 11.956], [8.207, 6.273, 7.379], [3.06, 4.377, 6.287], [7.349, 2.369, 6.976], [8.217, 5.044, 19.525], [9.885, 5.177, 23.716], [6.388, 7.984, 23.771], [7.986, 10.085, 19.622], [1.138, 9.135, 23.34], [9.887, 10.427, 23.717], [8.135, 3.885, 23.345], [3.161, 0.453, 17.497], [1.137, 7.665, 21.95], [1.135, 5.141, 21.758], [2.885, 5.178, 23.711], [4.141, 8.603, 18.394], [2.9, 7.059, 13.398], [2.887, 1.302, 22.241], [2.457, 4.776, 14.897], [8.138, 9.134, 23.344], [6.383, 2.735, 23.772], [6.386, 1.298, 22.247], [1.136, 3.885, 23.339], [8.134, 2.414, 21.958], [9.933, 9.256, 19.76], [2.887, 6.552, 22.241], [4.481, 4.907, 19.684], [4.645, 10.391, 21.759], [8.153, 5.999, 14.87], [2.887, 7.988, 23.767], [4.642, 5.142, 21.76], [4.637, 3.885, 23.342], [0.218, 5.144, 15.871], [9.738, 6.443, 19.97], [0.993, 0.114, 19.65], [8.137, 7.664, 21.955], [1.089, 1.712, 18.433], [6.417, 1.01, 20.156], [8.136, 5.138, 21.761], [1.295, 5.016, 19.653], [9.998, 7.811, 18.356], [4.386, 3.621, 14.633], [4.639, 7.666, 21.953], [9.884, 1.299, 22.244], [7.75, 3.363, 18.534], [1.308, 9.06, 18.193], [10.425, 1.677, 13.037], [4.824, 5.962, 18.121], [8.136, 10.389, 21.762], [6.433, 1.971, 17.654], [6.386, 5.175, 23.719], [6.188, 8.877, 19.965], [10.066, 2.49, 16.325], [10.047, 3.995, 19.366], [1.135, 10.391, 21.757], [6.064, 7.51, 18.406], [9.89, 7.987, 23.768], [3.06, 2.41, 18.3], [4.64, 9.135, 23.342], [1.134, 2.414, 21.95], [9.625, 2.333, 18.19], [7.617, 5.948, 17.696], [5.959, 7.466, 16.147], [9.905, 7.818, 16.324], [6.388, 6.549, 22.245], [4.637, 2.416, 21.952], [9.886, 6.55, 22.243], [6.387, 10.425, 23.72], [2.888, 10.428, 23.71], [2.771, 7.122, 16.338], [2.884, 2.738, 23.765], [4.498, 2.324, 16.498], [4.811, 10.301, 19.576], [2.982, 0.843, 20.034], [9.887, 2.737, 23.769], [4.96, 3.063, 18.859], [2.303, 4.219, 17.575], [3.014, 9.466, 15.614], [3.715, 0.729, 15.787], [8.02, 8.392, 18.376], [2.741, 3.638, 19.951], [0.206, 6.67, 13.72], [5.205, 7.016, 12.22], [5.455, 2.29, 13.73], [2.747, 1.906, 14.82], [6.861, 5.934, 16.064], [9.821, 1.188, 20.145], [5.735, 4.712, 15.582], [1.806, 5.617, 16.625], [0.974, 6.318, 18.097], [2.906, 6.22, 20.159], [4.336, 8.017, 14.588], [6.429, 6.063, 20.071], [0.72, 2.814, 14.639], [8.27, 0.842, 18.079], [1.764, 5.836, 13.555], [6.47, 9.152, 11.978], [9.79, 6.519, 15.209], [2.783, 8.773, 17.269]]}, "structure_after_r2SCAN": {"cell_angstrom": [10.5, 10.5, 29.0], "elements": "Si Si Si O O O O O Si O O O O O O O O O Si O Si O O O Si O O O O O Si O Si O O Si Si O Si Si Si O O O Si O O O Si O O Si O Si Si O O O O O O O O Si O O O Si Si O Si Si Hf O O Hf Hf O Hf O O O O O O Hf O Hf O Hf Hf O O Hf Hf O O O O Hf O O Hf O O O O Hf Hf Hf O Hf O O O O O Hf O O O O O Hf O Hf Hf O Hf O O O Hf O Hf O O O O O Hf O O O O O Ge O O O O O O Ge O O Ge O O Dy O Dy O Ge O Ge Ge", "tags": "10100011001001011011010010101011010110001111011001101101000110010101100012212221222112122222121212221112112111221111212111212122111122222121112111111111111111111111111", "positions_angstrom": [[5.253, 8.323, 11.293], [5.356, 6.507, 5.847], [6.643, 1.98, 10.061], [4.18, 5.397, 5.686], [1.628, 4.806, 5.615], [1.114, 8.47, 7.781], [6.735, 5.294, 11.184], [5.447, -0.164, 17.521], [8.049, 5.33, 6.059], [6.78, 2.412, 8.512], [1.331, 4.246, 12.333], [6.089, 2.103, 5.995], [2.906, 4.525, 7.91], [6.788, 1.538, 15.548], [0.042, 10.028, 5.983], [7.601, 2.98, 10.906], [3.756, 8.903, 11.633], [6.75, 5.894, 5.254], [2.955, 5.563, 9.194], [5.021, 1.967, 10.348], [1.043, 8.726, 6.189], [5.504, 8.064, 9.737], [2.514, 9.02, 5.63], [9.442, 9.755, 8.315], [0.857, 1.962, 9.34], [4.476, 9.098, 7.533], [7.237, 0.532, 10.464], [7.927, 3.803, 6.567], [3.188, -0.016, 9.882], [8.487, 1.21, 6.764], [8.097, 4.515, 10.79], [2.452, 2.294, 9.397], [0.017, 8.71, 8.939], [9.517, 4.85, 11.557], [3.513, 2.834, 5.973], [3.808, 1.402, 9.402], [0.06, 0.389, 11.9], [0.571, 7.324, 5.529], [4.574, 1.642, 6.346], [4.758, 7.742, 8.367], [6.162, 0.944, 14.213], [0.31, 0.856, 10.355], [9.233, 9.894, 11.797], [7.351, 0.481, 13.23], [0.358, 5.767, 5.968], [0.216, 3.336, 9.874], [1.135, 8.824, 10.17], [5.62, 6.753, 7.43], [9.351, 6.058, 8.493], [1.547, 5.516, 10.077], [8.61, 4.897, 9.314], [4.083, 9.208, 5.952], [4.204, 5.288, 10.237], [0.519, 4.514, 10.924], [9.804, 0.37, 7.186], [9.661, 7.386, 9.338], [4.896, 7.964, 5.228], [0.142, 5.61, 7.588], [4.504, 1.344, 7.951], [4.993, -0.24, 14.552], [4.564, 4.521, 12.76], [0.369, 1.413, 7.891], [4.37, 0.25, 5.529], [5.15, 5.406, 11.579], [9.456, 5.36, 5.232], [1.533, 10.186, 12.213], [3.315, 7.041, 8.534], [2.368, 9.568, 10.958], [7.645, 10.252, 11.834], [8.207, 6.273, 7.379], [3.06, 4.377, 6.287], [7.349, 2.369, 6.976], [7.959, 4.725, 19.188], [9.602, 4.831, 23.342], [6.105, 7.638, 23.398], [7.709, 9.742, 19.256], [0.855, 8.789, 22.967], [9.604, 10.081, 23.344], [7.852, 3.539, 22.972], [2.882, 0.124, 17.102], [0.854, 7.32, 21.576], [0.852, 4.795, 21.384], [2.602, 4.832, 23.338], [3.867, 8.291, 17.993], [2.834, 6.85, 12.98], [2.604, 0.956, 21.868], [2.428, 4.642, 14.664], [7.855, 8.788, 22.971], [6.1, 2.389, 23.399], [6.102, 0.952, 21.873], [0.853, 3.54, 22.966], [7.851, 2.068, 21.585], [9.656, 8.92, 19.394], [2.604, 6.206, 21.868], [4.202, 4.588, 19.312], [4.362, 10.045, 21.386], [8.012, 5.685, 14.481], [2.604, 7.642, 23.394], [4.359, 4.796, 21.386], [4.354, 3.539, 22.969], [0.105, 4.93, 15.423], [9.491, 6.115, 19.618], [0.706, -0.221, 19.285], [7.854, 7.318, 21.582], [0.806, 1.368, 18.06], [6.134, 0.677, 19.768], [7.852, 4.792, 21.388], [1.012, 4.699, 19.283], [9.716, 7.49, 17.992], [4.258, 3.379, 14.402], [4.356, 7.32, 21.58], [9.601, 0.953, 21.871], [7.465, 3.042, 18.267], [1.028, 8.772, 17.805], [10.296, 1.591, 12.881], [4.561, 5.625, 17.733], [7.853, 10.043, 21.389], [6.142, 1.659, 17.418], [6.103, 4.83, 23.345], [5.901, 8.531, 19.601], [9.785, 2.321, 16.033], [9.78, 3.67, 19.023], [0.852, 10.045, 21.384], [5.792, 7.181, 18.029], [9.606, 7.641, 23.394], [2.758, 2.09, 17.954], [4.357, 8.789, 22.969], [0.851, 2.068, 21.577], [9.34, 2.02, 17.864], [7.476, 5.634, 17.352], [5.794, 7.108, 15.788], [9.623, 7.555, 15.973], [6.105, 6.203, 21.872], [4.354, 2.07, 21.579], [9.603, 6.204, 21.87], [6.104, 10.079, 23.347], [2.605, 10.082, 23.337], [2.52, 6.937, 15.98], [2.601, 2.392, 23.392], [4.255, 2.026, 16.214], [4.526, 9.937, 19.218], [2.696, 0.496, 19.656], [9.604, 2.391, 23.396], [4.658, 2.727, 18.564], [2.039, 3.916, 17.22], [2.786, 9.242, 15.179], [3.5, 0.477, 15.406], [7.739, 8.074, 18.016], [2.432, 3.304, 19.59], [0.161, 6.6, 13.432], [5.226, 6.957, 12.179], [5.26, 2.034, 13.441], [2.554, 1.711, 14.501], [6.753, 5.605, 15.714], [9.544, 0.847, 19.787], [5.683, 4.295, 15.4], [1.652, 5.392, 16.311], [0.711, 6.018, 17.728], [2.63, 5.893, 19.78], [4.198, 7.808, 14.289], [6.141, 5.732, 19.692], [0.568, 2.724, 14.462], [7.995, 0.516, 17.746], [1.685, 5.692, 13.337], [6.56, 9.032, 11.884], [9.625, 6.298, 14.815], [2.516, 8.604, 16.868]]}, "notes_on_the_results": {"known_limit": "Where our DFT code holds a lanthanide's 4f shell in the core, it uses pslibrary's PAW files with an added f projector. That projector was set by agreement with VASP, so a repeat in VASP isn't wholly independent. "}, "run_times": ["melt and quench of 2 cells with the learned potential PET-MAD, 64 runs (167 atoms): 2,056 to 4,812 s each on 4 vCPUs (AMD EPYC, Intel Xeon).", "r²SCAN relaxation in our DFT code, 127 runs (167 atoms): 103 to 2,742 s each on 16 vCPUs (AMD EPYC, Intel Xeon).", "HSE06 single point in our DFT code, 4 runs (167 atoms): 572 to 2,752 s each on 16 vCPUs (AMD EPYC, Intel Xeon)."]}